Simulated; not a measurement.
{"material": "amorphous C₆₁B₂₅H₁₄ at 2.478 g/cm³", "nominal_atomic_percent": {"B": 25.0, "C": 61.0, "H": 14.0}, "how_its_cells_were_made": "Learned potentials (NEPs) cooled 6 melts of about 110 atoms (starting temperature 4000 K) at 35 to 140 K/ps, at the stated density. Of several coolings of each, the amorphous one of lowest energy was annealed by the learned potential PET-MAD. The amorphous ones were 5 from NEP89. VASP, in r²SCAN+rVV10 without spin, then relaxed each glass's atoms at 0 K. Springs hindered gas molecules from forming while it was hot. The density is an input. So fast a quench leaves far more dangling bonds than a real film has, and the composition may really crystallise or unmix.", "remarks": ["Some of these results are doubtful; see the notes after them."], "cell": "Number 4 of 5. One cell's values scatter about the glass's.", "atoms_in_the_cell": {"B": 27, "C": 66, "H": 15}, "structure": {"method": "A learned potential's quench, last relaxed in r²SCAN+rVV10 by our DFT code.", "cubic_cell_side_angstrom": 9.033, "positions_angstrom": {"B": [[5.47, 3.34, 0.74], [8.6, 2.53, 8.77], [8.75, 5.38, 5.93], [4.23, 5.98, 2.76], [2.95, 4.57, 3.76], [4.03, 1.72, 6.57], [2.75, 0.73, 6.12], [7.0, 6.67, 4.51], [4.3, 8.91, 6.64], [7.32, 5.11, 8.67], [8.82, 1.13, 1.14], [2.4, 7.61, 2.09], [7.41, 1.31, 3.58], [3.09, 3.71, 8.22], [6.67, 8.92, 5.79], [3.96, 8.26, 1.4], [8.07, 4.37, 3.93], [7.28, 2.14, 7.53], [3.18, 2.26, 1.59], [1.53, 0.27, 7.53], [0.99, 6.42, 7.4], [8.64, 8.48, 8.34], [7.34, 2.56, 2.14], [6.45, 4.79, 6.17], [8.19, 4.47, 2.08], [3.85, 5.64, 6.97], [2.06, 2.1, 3.9]], "C": [[1.57, 6.71, 4.54], [6.66, 6.86, 3.03], [6.99, 3.94, 2.9], [0.91, 7.1, 2.06], [3.56, 5.98, 0.32], [4.1, 0.0, 0.08], [3.84, 8.1, 7.95], [6.27, 2.07, 1.06], [3.31, 1.31, 0.15], [4.16, 6.84, 4.08], [8.55, 1.31, 6.49], [1.62, 2.8, 1.5], [3.77, 6.62, 8.14], [1.83, 4.33, 1.3], [1.26, 4.97, 7.83], [4.4, 4.42, 2.82], [3.91, 8.26, 3.85], [7.67, 7.92, 5.25], [8.47, 5.2, 0.74], [8.83, 7.91, 5.94], [6.59, 8.15, 2.46], [0.82, 2.58, 2.86], [5.27, 6.85, 5.13], [5.63, 3.8, 3.44], [5.09, 0.11, 4.2], [2.69, 8.43, 6.98], [0.61, 2.04, 5.84], [8.61, 1.65, 2.61], [4.15, 3.67, 1.49], [6.75, 3.81, 7.43], [1.93, 1.3, 8.57], [5.97, 4.26, 8.66], [3.31, 1.31, 2.99], [0.94, 3.32, 6.08], [1.62, 4.8, 2.83], [1.57, 1.17, 5.11], [7.04, 8.2, 1.15], [5.63, 2.91, 4.51], [5.28, 8.32, 5.64], [2.98, 3.23, 4.74], [1.29, 6.21, 3.16], [7.24, 1.57, 0.03], [0.9, 1.99, 0.37], [0.45, 6.37, 0.78], [3.28, 8.86, 2.62], [0.33, 4.05, 3.12], [7.76, 0.16, 0.35], [3.22, 4.5, 0.57], [0.93, 5.02, 0.35], [8.2, 3.62, 7.77], [4.3, 2.46, 5.08], [2.92, 6.08, 4.4], [0.51, 7.27, 8.63], [2.27, 3.74, 5.88], [5.09, 5.59, 6.01], [6.95, 2.21, 4.86], [3.68, 6.76, 1.53], [6.35, 0.21, 3.36], [4.31, 1.39, 4.04], [2.67, 4.59, 7.0], [0.63, 6.67, 5.92], [7.5, 5.25, 5.12], [3.3, 2.2, 7.98], [7.15, 1.34, 6.09], [0.21, 4.25, 6.95], [0.06, 0.01, 6.98]], "H": [[1.02, 0.3, 4.76], [0.22, 7.89, 2.37], [7.29, 6.04, 7.88], [2.37, 7.57, 6.42], [6.48, 6.04, 2.34], [1.63, 7.79, 4.43], [7.7, 2.99, 4.99], [4.75, 4.87, 5.25], [5.19, 4.92, 8.32], [1.45, 7.81, 8.85], [5.0, 1.07, 7.05], [3.2, 8.56, 4.64], [5.16, 0.27, 0.0], [5.61, 1.3, 1.45], [6.99, 7.22, 0.69]]}}, "density": {"method": "It's an input.", "g_per_cm3": 2.48}, "pressure": {"method": "The static pressure at that density, in r²SCAN+rVV10 by our DFT code.", "known_error": "It was within 1.5 GPa of VASP's in 19 films. It depends on the quench, and isn't a prediction of a deposited film's stress.", "gpa": 5.6}, "thermal_conductivity": {"method": "Calculated by the harmonic theory of Allen and Feldman, in r²SCAN+rVV10 without spin, by our plane-wave PAW DFT code. That relaxed the cell's atoms again at its volume, to 0.003 eV/Å, and found its force constants by perturbation theory, at 500 eV and the k-point (¼, ¼, ¼). They were interpolated to 4×4×4 wavevectors. The long-ranged forces of the Born charges are left out in this cell, where the filled and empty levels at that k-point, which may be a defect's, lie within 0.5 eV, and the levels there are smeared by 0.05 eV. A mode's diffusivity sums its couplings to the others by the heat flux, and we gave that sum's delta function a Gaussian's standard deviation of 2.6 meV, which is four spacings of the lower half of the modes. The modes have Bose–Einstein statistics, and the structure is frozen at every temperature. Anharmonicity, the long free paths of sound waves, any electrons' heat and a film's interfaces are left out.", "known_error": "It failed its check, and can read far too low. For 17 films of silicon nitride, silicon and carbon at room temperature, it gave a median 0.7 of the measured value, and 0.4 to 1.0 for eight in ten. It told them apart no better than one constant does. Hydrogenated silicon came out at a third of the measured value, and a bulk diamond-like carbon at under a tenth. Three carbon films read 0.8 to 1.5 at room temperature, and 0.4 to 0.9 at 100 K.", "cautions": ["Some of these results are doubtful; see the notes after them."], "at_300_k_w_per_m_k": 1.62, "along_x_y_and_z_at_300_k_w_per_m_k": [1.41, 1.79, 1.68], "by_temperature_w_per_m_k": {"100 K": 0.405, "150 K": 0.747, "200 K": 1.08, "250 K": 1.38, "300 K": 1.62, "400 K": 1.98, "500 K": 2.22, "600 K": 2.37}, "notes_on_the_results": {"cautions": ["In this cell, halving or doubling the Gaussian changes the value at 100 K by 31%."]}}, "notes_on_the_results": {"remarks": ["1 of the 6 melts ended with crystallites or stacked layers, and is left out."]}, "run_times": ["r²SCAN+rVV10 relaxation, perturbation theory and Allen–Feldman sums in our DFT code (108 atoms): 364 s on 16 vCPUs (AMD EPYC)."]}